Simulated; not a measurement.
{"formula": "Tl3AsO4", "space_group": "P6_3", "property": "orbital make-up of the electronic states", "method": {"name": "r²SCAN, with Löwdin's projections of the states", "program": "our DFT code", "known_error": "In our tests on 61 crystals, our DFT code and VASP agreed within 0.05 eV on a centre and 1 point on a share nine times in ten, but another choice of orbitals often changes a share by 10 to 60% of itself, and typically moves a centre by 0.1 eV, or by 0.3 for an early metal's d and 0.7 for a metal's p."}, "notes": ["Our DFT code projects the states on free atoms' orbitals, made orthogonal by Löwdin's method, and our own script averages over energy, so counts and shares are approximate.", "A shell's centre is the mean energy of the middle 80% of its filled states, over all its element's atoms, and its marks are the means around their 10% and 90% points. Its count includes its share of the bonds, so a formally empty shell has one too.", "What a shell has below the lowest energy that is counted, as in the 2s bands of N, O and F, is left out, so its count can be short.", "Energies are from the valence-band top, and states are counted down to −12 eV, or −17 for Tl 6s and As 4s. A shell may have gaps between its marks, so its centre is a mean and needn't be a level. Weight in a distant band can pull a mark far out, and the centre too.", "The shares of the highest filled and the lowest empty state are means over any states that are degenerate with them. Those within 0.3 eV can differ, since a flatter band nearby can outweigh that state.", "The rest of the states lies in shells that aren't named, such as most elements' outer s, or in no orbital, as between the atoms.", "These states are calculated without spin–orbit coupling, which would split Tl 6p.", "The remaining notes are on the crystal's structure and ground state.", "The gap in r²SCAN is typically 20 to 30% too narrow, by our tests."], "values": {"filled_shells": {"Tl 6s": {"electrons_per_atom": 1.7, "centre_eV": -3.1, "lower_mark_eV": -5.5, "upper_mark_eV": -0.4}, "Tl 6p": {"electrons_per_atom": 0.7, "centre_eV": -2.42, "lower_mark_eV": -5.4, "upper_mark_eV": -0.6}, "As 4s": {"electrons_per_atom": 0.6, "centre_eV": -8.37, "lower_mark_eV": -9.6, "upper_mark_eV": -7.8}, "As 4p": {"electrons_per_atom": 1.2, "centre_eV": -4.89, "lower_mark_eV": -5.7, "upper_mark_eV": -3.3}, "O 2p": {"electrons_per_atom": 4.9, "centre_eV": -2.73, "lower_mark_eV": -6.0, "upper_mark_eV": -0.9}}, "shares_within_0.3_eV_of_the_valence_band_top_percent": {"O 2p": 50, "Tl 6s": 40, "Tl 6p": 8, "the rest": 1}, "shares_within_0.3_eV_of_the_conduction_band_bottom_percent": {"Tl 6p": 77, "O 2p": 7, "Tl 6s": 2, "As 4s": 1, "the rest": 12}, "shares_of_the_highest_filled_state_percent": {"O 2p": 50, "Tl 6s": 43, "Tl 6p": 6, "the rest": 1}, "shares_of_the_lowest_empty_state_percent": {"Tl 6p": 76, "O 2p": 5, "As 4s": 3, "Tl 6s": 2, "the rest": 13}}, "structure": {"cell": {"a": 8.737, "c": 5.206}, "sites": [["Tl", "6c", 0.089, 0.3623, 0], ["As", "2b", "1/3", "2/3", 0.4849], ["O", "2b", "1/3", "2/3", 0.1552], ["O", "6c", 0.1249, 0.5253, 0.5853]], "relaxed_in": "r²SCAN", "starting_structure": "a calculated one from the Materials Project"}, "ground_state": {"method": "r²SCAN", "program": "our DFT code", "energy_above_hull_meV_per_atom": 0, "magnetic_order": "none"}, "run_times": {"this_property": ["Our DFT code, r²SCAN single point with density of states (16 atoms, 80 k-points, 704-point k-mesh for the density of states): 27 s on 16 vCPUs (AMD EPYC)."]}}